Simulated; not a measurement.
{"formula": "FeCr2O4", "space_group": "Cmcm", "property": "effective masses", "method": {"name": "r²SCAN+U without spin–orbit coupling or phonons, as the bare bands' conductivity masses, averaged over each edge's carriers at 300 K", "program": "The DFT code and BoltzTraP2 26.3.1"}, "notes": ["A carrier's mass is the harmonic mean over directions.", "The distance to the next band is the least at one k-point, among the states within 0.1 eV of the edge.", "The moments are held in their order, which a real crystal may have lost at 300 K. Another order, even of nearly the same energy, can halve or double a heavy mass.", "Values are capped at 50 mₑ. A heavier mass is only rough, and the interpolation's noise can make it far too light.", "These masses can depend strongly on the U, and with the same U two codes differed by a quarter in one of our tests. Real carriers in such a crystal may hop as small polarons, which are left out.", "The remaining notes are on the crystal's structure and ground state.", "A real form can lie above another if it is made at high pressure or temperature. DFT can also misrank two forms, as r²SCAN puts rutile above anatase, and hcp Co above bcc.", "In our tests on oxides, the gap in r²SCAN with a U missed measured ones by 0.5 eV on average, and was about as often too wide as too narrow.", "r²SCAN+U can choose the wrong magnetic order, or give one to a crystal that really has none."], "caution": "Some of these results are doubtful; see the notes after them.", "structure": {"cell": {"a": 2.906, "b": 9.5, "c": 9.72}, "sites": [["Fe", "4c", 0, 0.1163, 0.25], ["Cr", "8f", 0, 0.3684, 0.0714], ["O", "4a", 0, 0, 0], ["O", "4c", 0, 0.4619, 0.25], ["O", "8f", 0, 0.2682, 0.6113]], "relaxed_in": "r²SCAN+U (U = 2.5 eV on Fe and 1 eV on Cr)", "starting_structure": "a calculated one from the Materials Project"}, "values": {"electron_mass_mₑ": 1.7, "electron_masses_by_direction_mₑ": {"along a": 0.91, "along c": 2.7, "along b": 3.8}, "electron_density_of_states_mass_mₑ": 2.8, "effective_density_of_conduction_states_at_300_K_per_cm3": 1.2e+20, "distance_to_the_next_conduction_band_of_its_spin_eV": 0.06, "hole_mass_mₑ": 7.4, "hole_masses_by_direction_mₑ": {"along a": 3.0, "along b": 16, "along c": "over 50"}, "hole_density_of_states_mass_mₑ": 11, "effective_density_of_valence_states_at_300_K_per_cm3": 9e+20, "distance_to_the_next_valence_band_of_its_spin_eV": 0.0}, "ground_state": {"method": "r²SCAN+U", "program": "dft", "energy_above_hull_meV_per_atom": 117, "magnetic_order": "antiferromagnetic"}, "notes_on_the_results": {"notes": ["Holes: 2.95 mₑ along a, 16.2 along b and 600 along c, with a harmonic mean of 7.44. Their density-of-states mass, with all bands and valleys, is 10.9 mₑ. Two bands of one spin meet at the edge.", "The magnetic cell is twice as large as the crystal's primitive cell. That folds the bands, so the next band can be the same one, brought from another wavevector.", "The remaining notes are on the crystal's structure and ground state.", "The crystal lies 117 meV per atom above another structure of this formula, in space group I4_1/amd."], "on_the_method": {"known_error": "We have no test on magnets or on bands as narrow as its holes', whose masses depend strongly on the functional and the U, and whose real carriers often hop as small polarons."}}, "run_times": {"this_property": ["r²SCAN+U single point with band energies, 6 runs (28 atoms, 144 k-points, spin-polarised): from 17 s (bands at 1 k-point) to 71 s (bands at 320 k-points) on 16 vCPUs (AMD EPYC), summing to 5.0 min.", "BoltzTraP2, band interpolation and Boltzmann transport (28 atoms, 16 bands, 506 irreducible k-points): 9 s on 4 vCPUs (AMD EPYC).", "Together these used 80 vCPU-minutes."]}}